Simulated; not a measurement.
{"formula": "Er2CdS4", "space_group": "Fd-3m", "property": "relaxed structure and ground state", "method": {"name": "optB86b-vdW", "program": "VASP 6.6.1", "in_general": "The crystal is relaxed with density functional theory in VASP, a plane-wave PAW code, using optB86b-vdW, a nonlocal van der Waals functional, with spin. DFT starts from a learned potential's guess (PET-MAD or PET-OMat) where that lies near the starting structure, and from the starting structure too where the guess goes far. A few collinear magnetic orders are tried wherever a moment survives, and the relaxation keeps the starting symmetry unless such an order lowers it. All this is at 0 K, for perfectly ordered crystals, without zero-point energy, spin–orbit coupling or a Hubbard U. VASP gives the energies, forces and stresses, and our own optimiser moves the atoms and the cell, with the stress corrected for the finite cutoff.", "caveats": ["Holding 4f in the core can leave false steps in formation energy against La and Lu, which keep it in the valence. We haven't measured them in optB86b-vdW. A frozen 4f shell overstates the lanthanides' contraction. In our r²SCAN tests against measured cells, insulators' volumes were typically 2% too large with Pr or Nd and 1 to 2% too small with Dy to Tm, against 0.5% too large with Y, La or Lu.", "Our PAW files hold the 4f electrons of Er in the core, as those of a trivalent ion, so its 4f moments and levels are left out unless a method treats that shell by name."]}, "notes": ["Er is calculated as trivalent, with its 4f electrons held in the core, so their moment and levels are left out.", "Holding 4f in the core can leave false steps in formation energy against La and Lu, which keep it in the valence. We haven't measured them in optB86b-vdW. A frozen 4f shell overstates the lanthanides' contraction. In our r²SCAN tests against measured cells, insulators' volumes were typically 2% too large with Pr or Nd and 1 to 2% too small with Dy to Tm, against 0.5% too large with Y, La or Lu."], "values": {"volume_Å3_per_atom": 24.6, "density_g_per_cm3": 5.55, "formation_energy_eV_per_atom": -1.75, "band_gap_eV": 1.08, "least_direct_gap_eV": 1.08, "magnetic_order_without_4f_moments": "none"}, "structure": {"origin_choice": 2, "cell": {"a": 11.127}, "sites": [["Er", "16c", 0, 0, 0], ["Cd", "8b", 0.375, 0.375, 0.375], ["S", "32e", 0.2426, 0.2426, 0.2426]], "relaxed_in": "optB86b-vdW", "starting_structure": "a measured one from the Crystallography Open Database", "before_relaxation": {"space_group": "Fd-3m", "origin_choice": 2, "cell": {"a": 11.1}, "sites": [["Er", "16c", 0, 0, 0], ["Cd", "8b", 0.375, 0.375, 0.375], ["S", "32e", 0.2409, 0.2409, 0.2409]]}}, "measured": ["Measured at an unlisted temperature: a = 11.100 Å (Tomas et al., Materials Research Bulletin 13, 857, 1978; COD 1525393). The relaxed volume is 0.7% larger. In the measured cell, the relaxed fractional coordinates put every atom within 0.04 Å of its measured place."], "notes_on_the_results": {"notes": ["Relaxed Er₂CdS₄: space group Fd-3m, 14 atoms in the primitive cell, 24.60 Å³ per atom, 5.55 g/cm³", "Neighbours: Er has 6 S at 2.70 Å [ErS₆ octahedron, angles 86 to 94°]. Cd has 4 S at 2.55 Å [CdS₄ tetrahedron]. S has 1 Cd at 2.55 Å and 3 Er at 2.70 Å. The shortest Er–Er distance is 3.93 Å.", "Formation energy: −1.750 eV per atom, from hcp Er (space group P6_3/mmc), hcp Cd (space group P6_3/mmc) and orthorhombic S₈ (space group Fddd).", "Magnetism: no moments survive from a start with parallel spins. Er's 4f moment is left out, since its 4f electrons are held in the core.", "Band gap (optB86b-vdW): 1.08 eV, direct, at Γ."]}, "run_times": {"this_calculation": ["VASP, optB86b-vdW single point, 2 runs (14 atoms): 51 s (16 k-points, spin-polarised, light settings) and 95 s (4×4×4 k-mesh) on 16 vCPUs.", "The learned potential PET-OMat, finite-difference Hessian to precondition DFT's relaxation (14 atoms): 20 s on 4 vCPUs (AMD EPYC).", "VASP, optB86b-vdW relaxation (14 atoms, 16 k-points, 3 steps): 1.7 min on 16 vCPUs (Intel Xeon).", "VASP, optB86b-vdW single point with band energies (14 atoms, 3×3×3 k-mesh, bands at 22 k-points): 2.2 min on 16 vCPUs (AMD EPYC).", "Together these used 1.7 vCPU-hours."]}}